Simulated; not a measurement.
{"formula": "BaTb2Te4", "space_group": "Pnma", "property": "relaxed structure and formation energy", "method": {"name": "r²SCAN+rVV10", "program": "our DFT code"}, "notes": ["A learned potential took the relaxation's first steps, and DFT finished it. No distortion of lower symmetry was looked for, except any that an order of spins or orbitals brings, so the crystal may be unstable against one.", "The values with spin–orbit coupling rest on a further run, with no atom moved. All the others leave it out. In our tests on six compounds, our DFT code and VASP differed by 0.01 eV per atom on average in the coupling's effect on the formation energy.", "The hull is built from a list of measured and predicted phases of these elements, in the same method. Most of those were relaxed by a learned potential and then loosely by DFT, which in a few left the potential's cell as it was.", "A label such as Tb1 counts that element's sites, in the structure's order.", "The formation energy is relative to bcc Ba, hcp Tb (taken without spin, though weak 5d moments would lower that metal by about 20 meV per atom in r²SCAN with 4f frozen) and trigonal Te.", "Our list of phases has no other structure of this formula, so none was compared.", "Tb is calculated as trivalent, with its 4f electrons held in the core, so their moment and levels are left out. Its PAW file is pslibrary's, regenerated with an added f projector that was set by agreement with VASP.", "Holding 4f in the core leaves false steps in formation energy from one lanthanide to the next. The energy above the hull mostly cancels these steps. A frozen 4f shell overstates the lanthanides' contraction. In our r²SCAN tests against measured cells, insulators' volumes were typically 2% too large with Pr or Nd and 1 to 2% too small with Dy to Tm, against 0.5% too large with Y, La or Lu.", "Without spin–orbit coupling, a narrow gap in r²SCAN+rVV10 of a compound of Sb, Te, Hg or Tl can be too wide as well as too narrow.", "With spin–orbit coupling a gap in r²SCAN+rVV10 is usually too narrow, so it needn't be nearer the real one than the gap without.", "Its values with spin–orbit coupling are our DFT code's without it, plus the changes that VASP finds in r²SCAN, since our DFT code can't add it with our PAW files that hold 4f electrons in the core."], "values": {"formation_energy_eV_per_atom": -1.847, "energy_above_hull_meV_per_atom": 0, "band_gap_eV": 1.02, "gap_is_direct": true, "least_direct_gap_eV": 1.02, "density_g_per_cm3": 6.46, "volume_Å3_per_atom": 35.44, "magnetic_order_without_4f_moments": "none", "formation_energy_with_spin_orbit_eV_per_atom": -1.83, "band_gap_with_spin_orbit_eV": 0.8, "least_direct_gap_with_spin_orbit_eV": 0.8, "dimensions_of_bonding": 3, "is_polar": false, "nearest_neighbours_Å": {"Tb–Te": 3.05, "Ba–Te": 3.53}, "neighbours": {"Ba": "8 Te at 3.53 to 3.72 Å", "Tb1 and Tb2": "6 Te at 3.05 to 3.12 Å [TbTe₆ octahedron, angles 84 to 100°]", "Te1 and Te3": "3 Tb at 3.05 to 3.09 Å and 2 Ba at 3.53 to 3.56 Å", "Te2": "3 Tb (2 at 3.11 and 1 at 3.12 Å) and 2 Ba at 3.56 Å", "Te4": "3 Tb (2 at 3.05 and 1 at 3.07 Å) and 2 Ba at 3.71 and 3.72 Å"}, "lowest_mixture_of_other_formulas": [{"formula": "Tb2Te3", "space_group": "Fddd", "share_of_atoms": 0.714, "formation_energy_eV_per_atom": -1.684, "structure_is_from": "the Materials Project"}, {"formula": "BaTe", "space_group": "Fm-3m", "share_of_atoms": 0.286, "formation_energy_eV_per_atom": -2.114, "structure_is_from": "the Materials Project"}], "energy_above_that_mixture_meV_per_atom": -40}, "measured": ["Measured at an unlisted temperature: a = 13.661 Å, b = 4.461 Å and c = 16.182 Å (Journal of Alloys and Compounds 303, 432, 2000; COD 1521656). The relaxed volume is 0.6% larger. In the measured cell, the relaxed fractional coordinates put every atom within 0.03 Å of its measured place.", "Measured: volume 35.22 Å³/atom (diffraction)."], "structure": {"cell": {"a": 13.714, "b": 4.462, "c": 16.214}, "sites": [["Ba", "4c", 0.2387, 0.25, 0.1694], ["Tb", "4c", 0.0598, 0.25, 0.3909], ["Tb", "4c", 0.0812, 0.25, 0.9035], ["Te", "4c", 0.0911, 0.25, 0.5769], ["Te", "4c", 0.2952, 0.25, 0.8382], ["Te", "4c", 0.3718, 0.25, 0.5291], ["Te", "4c", 0.4731, 0.25, 0.2839]], "relaxed_in": "r²SCAN+rVV10", "before_relaxation": {"source": "a measured one from the Crystallography Open Database", "space_group": "Pnma", "cell": {"a": 13.661, "b": 4.461, "c": 16.182}, "sites": [["Ba", "4c", 0.2393, 0.25, 0.1687], ["Tb", "4c", 0.0611, 0.25, 0.3911], ["Tb", "4c", 0.0808, 0.25, 0.9031], ["Te", "4c", 0.0905, 0.25, 0.5775], ["Te", "4c", 0.2944, 0.25, 0.8368], ["Te", "4c", 0.371, 0.25, 0.5286], ["Te", "4c", 0.474, 0.25, 0.2839]]}}, "notes_on_the_results": {"notes": ["Through its 8 Te, Ba shares faces with 2 Ba and 2 Tb, edges with 5 Tb, and corners with 2 Ba and 8 Tb. Through its 6 Te, Tb1 shares faces with 2 Ba, edges with 4 Tb, and corners with 6 Ba and 4 Tb (Tb–Te–Tb 121 to 133°). Through its 6 Te, Tb2 shares edges with 5 Ba and 4 Tb, and corners with 2 Ba and 4 Tb (Tb–Te–Tb 121 to 133°).", "The relaxed crystal is itself among the listed phases, one from the Materials Project, and the Materials Project or the COD lists a sample in its space group.", "No moments survive from a start with parallel spins.", "The band gap is direct, at Γ.", "In VASP's r²SCAN, the gap with spin–orbit coupling is 0.84 eV, against 1.06 eV without it. Its band edges weren't searched for again with spin–orbit coupling, so its gap with that may be too wide."], "on_the_method": {"known_error": "On compounds with a large volume per atom in our tests, it missed measured formation enthalpies by 0.06 eV per atom and volumes by 1.7% on average. Its competing phases and elements may have used any of our builds. Put on one zero, their energies agreed within 0.13 meV per atom in nine of ten, but about one magnetic run in fifty ended in another state."}}, "run_times": {"relaxation_and_ground_state": ["The learned potential PET-OMat, first guess at the structure, which DFT may not use (28 atoms): 9 s on 4 vCPUs (Intel Xeon).", "Our DFT code, r²SCAN+rVV10 single point (28 atoms, 12 k-points, spin-polarised): 22 s on 16 vCPUs (AMD EPYC).", "Our DFT code, r²SCAN+rVV10 relaxation, 2 runs (28 atoms): 27 s (12 k-points, 5 steps) and 29 s (60 k-points, 2 steps) on 16 vCPUs (AMD EPYC).", "Our DFT code, r²SCAN+rVV10 single point with band energies, 3 runs (28 atoms, 12 k-points): from 14 s (bands at 7 k-points) to 44 s (bands at 76 k-points) on 16 vCPUs (AMD EPYC), summing to 76 s."]}}